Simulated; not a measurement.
{"formula": "KNaBeBr4", "space_group": "P2_1/m", "property": "orbital make-up of the electronic states", "method": {"name": "r²SCAN+rVV10, with Löwdin's projections of the states", "program": "our DFT code", "known_error": "In our tests on 61 crystals, our DFT code and VASP agreed within 0.05 eV on a centre and 1 point on a share nine times in ten, but another choice of orbitals often changes a share by 10 to 60% of itself, and typically moves a centre by 0.1 eV, or by 0.3 for an early metal's d and 0.7 for a metal's p."}, "notes": ["Our DFT code projects the states on free atoms' orbitals, made orthogonal by Löwdin's method, and our own script averages over energy, so counts and shares are approximate.", "A shell's centre is the mean energy of the middle 80% of its filled states, over all its element's atoms, and its marks are the means around their 10% and 90% points. Its count includes its share of the bonds, so a formally empty shell has one too.", "Energies are from the valence-band top, and states are counted down to −17 eV. A shell may have gaps between its marks, so its centre is a mean and needn't be a level. Weight in a distant band can pull a mark far out, and the centre too.", "The shares of the highest filled and the lowest empty state are means over any states that are degenerate with them. Those within 0.3 eV can differ, since a flatter band nearby can outweigh that state.", "These states are calculated without spin–orbit coupling, which would split Br 4p.", "The remaining notes are on the crystal's structure and ground state.", "The gap of a halide in r²SCAN+rVV10 is typically 25 to 35% too narrow, by our tests."], "caution": "Some of these results are doubtful; see the notes after them.", "structure": {"cell": {"a": 6.712, "b": 7.104, "c": 8.586, "beta": 108.2}, "sites": [["K", "2e", 0.2351, 0.25, 0.4333], ["Na", "2e", 0.2738, 0.25, 0.9474], ["Be", "2e", 0.7139, 0.25, 0.8135], ["Br", "2e", 0.9013, 0.25, 0.6439], ["Br", "2e", 0.9117, 0.25, 0.0673], ["Br", "4f", 0.4958, 0.5052, 0.2346]], "relaxed_in": "r²SCAN+rVV10", "starting_structure": "a calculated one from the Alexandria database"}, "values": {"filled_shells": {"K 3p": {"electrons_per_atom": 6.0, "centre_eV": -12.13, "lower_mark_eV": -12.2, "upper_mark_eV": -12.1}, "Br 4p": {"electrons_per_atom": 5.5, "centre_eV": -1.4, "lower_mark_eV": -3.1, "upper_mark_eV": -0.4}}, "shares_within_0.3_eV_of_the_valence_band_top_percent": {"Br 4p": 99, "the rest": 1}, "shares_within_0.3_eV_of_the_conduction_band_bottom_percent": {"Br 4p": 3, "the rest": 97}, "shares_of_the_highest_filled_state_percent": {"Br 4p": 100}, "shares_of_the_lowest_empty_state_percent": {"the rest": 100}}, "ground_state": {"method": "r²SCAN+rVV10", "program": "our DFT code", "energy_above_hull_meV_per_atom": 3, "magnetic_order": "none"}, "notes_on_the_results": {"notes": ["The highest energy at which K 3p holds most of the states is −12.04 eV, and the next band begins 8.00 eV above that.", "The rest of the states lies in shells that aren't named, such as most elements' outer s, or in no orbital, as between the atoms. At the conduction-band bottom it is so large that the named shells are a poor description. Most metals' empty p shells aren't projected on, so their neighbours' counts and shares take in part of that weight."]}, "run_times": {"this_property": ["Our DFT code, r²SCAN+rVV10 single point with density of states (14 atoms, 48 k-points, 504-point k-mesh for the density of states): 45 s on 16 vCPUs (Intel Xeon)."]}}